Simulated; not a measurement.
{"formula": "Mg(XeF2)2(AsF6)2", "space_group": "Pbam", "property": "relaxed structure and formation energy", "method": {"name": "r²SCAN+rVV10", "program": "dft", "known_error": "On crystals of molecules or chains in our tests, it missed measured formation enthalpies by 0.07 eV per atom and volumes by 3% on average; but in 131 F-rich crystals, r²SCAN+rVV10, mostly without a U, made every volume smaller than the measured one, by 6% on average. Its competing phases and elements may have used any of our builds. Put on one zero, their energies agreed within 0.13 meV per atom in nine of ten, but about one magnetic run in fifty ended in another state."}, "notes": ["The values with spin–orbit coupling rest on a further run, with no atom moved. All the others leave it out.", "The hull is built from a list of measured and predicted phases of these elements, in the same method. Most of those were relaxed by a learned potential and then loosely by DFT, which in a few left the potential's cell as it was.", "A label such as F1 counts that element's sites, in the structure's order.", "Our list of phases has no other structure of this formula, so none was compared.", "The gap of a halide in r²SCAN+rVV10 is typically 25 to 35% too narrow, by our tests.", "With spin–orbit coupling a gap in r²SCAN+rVV10 is usually too narrow, so it needn't be nearer the real one than the gap without."], "caution": "Some of these results are doubtful; see the notes after them.", "structure": {"cell": {"a": 9.13, "b": 13.553, "c": 5.37}, "sites": [["Mg", "2a", 0, 0, 0], ["As", "4h", 0.2328, 0.075, 0.5], ["Xe", "4g", 0.1362, 0.3362, 0], ["F", "4g", -0.0419, 0.2569, 0], ["F", "4g", 0.1731, 0.9198, 0], ["F", "4h", 0.2421, 0.2013, 0.5], ["F", "4h", 0.2945, 0.4494, 0.5], ["F", "8i", 0.0909, 0.0851, 0.2694], ["F", "8i", 0.1388, 0.5657, 0.2681]], "relaxed_in": "r²SCAN+rVV10", "before_relaxation": {"source": "a measured one from the Crystallography Open Database", "space_group": "Pbam", "cell": {"a": 8.977, "b": 15.169, "c": 5.32}, "sites": [["Mg", "2a", 0, 0, 0], ["As", "4h", 0.243, 0.0797, 0.5], ["Xe", "4g", 0.1652, 0.3293, 0], ["F", "4g", 0.002, 0.2482, 0], ["F", "4g", 0.1586, 0.9154, 0], ["F", "4h", 0.2105, 0.1881, 0.5], ["F", "4h", 0.2429, 0.4674, 0.5], ["F", "8i", 0.1034, 0.0693, 0.2732], ["F", "8i", 0.1305, 0.5883, 0.2693]]}}, "values": {"formation_energy_eV_per_atom": -2.089, "energy_above_hull_meV_per_atom": 0, "cohesive_energy_eV_per_atom": 3.14, "band_gap_eV": 3.87, "gap_is_direct": false, "least_direct_gap_eV": 3.9, "density_g_per_cm3": 3.7, "volume_Å3_per_atom": 15.82, "magnetic_order": "none", "formation_energy_with_spin_orbit_eV_per_atom": -2.094, "band_gap_with_spin_orbit_eV": 3.72, "least_direct_gap_with_spin_orbit_eV": 3.72, "dimensions_of_bonding": 1, "is_polar": false, "nearest_neighbours_Å": {"As–F": 1.71, "Mg–F": 1.92, "Xe–F": 1.95}, "neighbours": {"Mg": "6 F (2 at 1.92 and 4 at 2.03 Å) [MgF₆ octahedron]", "As": "6 F (3 at 1.71, 1 at 1.72 and 2 at 1.80 Å) [AsF₆ octahedron, angles 87 to 93°]", "Xe": "2 F at 1.95 and 2.08 Å (180° apart)", "F1": "1 Xe at 1.95 Å", "F2": "1 Mg at 1.92 Å and 1 Xe at 2.08 Å", "F3, F4 and F6": "1 As at 1.71 to 1.72 Å", "F5": "1 As at 1.80 Å and 1 Mg at 2.03 Å"}, "lowest_mixture_of_other_formulas": [{"formula": "Mg(XeF2)4(AsF6)2", "space_group": "P2_12_12_1", "share_of_atoms": 0.643, "formation_energy_eV_per_atom": -1.781, "structure_is_from": "the Materials Project"}, {"formula": "Mg(AsF6)2", "space_group": "P-1", "share_of_atoms": 0.357, "formation_energy_eV_per_atom": -2.632, "structure_is_by_analogy": true}], "energy_above_that_mixture_meV_per_atom": -4}, "measured": ["Measured at an unlisted temperature: a = 8.977 Å, b = 15.169 Å and c = 5.320 Å (Inorganic Chemistry, 2004; COD 4310408). The relaxed volume is 8.3% smaller. In the measured cell, the relaxed fractional coordinates put the farthest atom 0.54 Å from its measured place. One As atom's 6 nearest F in the measured crystal lie at a mean of 1.70 Å, and in the relaxed one the same atoms lie at a mean of 1.74 Å. Either the calculation or the measurement may be at fault, since published coordinates are often much less sure than the cell."], "notes_on_the_results": {"notes": ["DFT reaches this structure both by itself and after a learned potential has taken the relaxation's first steps. No distortion of lower symmetry was looked for, except any that an order of spins or orbitals brings, so the crystal may be unstable against one.", "The crystal's relaxation moved far from the starting structure.", "Its volume ends 8% smaller and its cell's b ends 11% shorter than in the measured structure from which it began. The calculation leaves out thermal and zero-point expansion.", "Through its 6 F, Mg shares corners with 4 As. Through its 6 F, As shares corners with 2 Mg. That count leaves out Xe.", "The strongest bonds, judged by their lengths, form chains, and the shortest contact between those is F–F at 2.68 Å.", "The formation energy is relative to hcp Mg, grey As, Xe atoms and F₂ molecules.", "The relaxed crystal is itself among the listed phases, one from OQMD.", "No moments survive from a start with parallel spins.", "The band gap is indirect, from the zone-boundary point k = (0, 0, 0.5) to Γ. The least direct gap lies at Γ. Here k is in the reciprocal axes of the conventional cell.", "Its band edges weren't searched for again with spin–orbit coupling, so its gap with that may be too wide."]}, "run_times": {"relaxation_and_ground_state": ["The learned potential PET-MAD, first guess at the structure, which DFT may not use (42 atoms): 18 s on 4 vCPUs (AMD EPYC).", "r²SCAN+rVV10 single point, 2 runs (42 atoms, spin-polarised): 15 s (12 k-points) and 18 s (16 k-points) on 16 vCPUs (AMD EPYC).", "r²SCAN+rVV10 single point (42 atoms, 12 k-points): 21 s on 4 vCPUs (AMD EPYC).", "r²SCAN+rVV10 relaxation, 4 runs (42 atoms): from 12 s (12 k-points, 2 steps) to 28 s (16 k-points, 9 steps) on 16 vCPUs (AMD EPYC), summing to 88 s.", "r²SCAN+rVV10 single point with band energies, 2 runs (42 atoms, 16 k-points): 17 s (bands at 21 k-points) and 26 s (bands at 47 k-points) on 16 vCPUs (AMD EPYC).", "r²SCAN+rVV10+SOC single point with band energies (42 atoms, 12 k-points, bands at 12 k-points): 30 s on 16 vCPUs (AMD EPYC).", "Together these used 54 vCPU-minutes."]}}